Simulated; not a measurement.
{"formula": "La4Zr3O12", "space_group": "P-1", "property": "Seebeck coefficient against doping and temperature", "of": {"carriers": "holes"}, "method": {"name": "Boltzmann equation at a constant relaxation time, on r²SCAN's bands with spin–orbit coupling", "program": "The DFT code and BoltzTraP2 26.3.1"}, "notes": ["BoltzTraP2 interpolated the bands from 314 k-points that symmetry leaves distinct, and misses further points near the edges by about 1 meV.", "Each mass is that of one parabolic band with as many holes and the same conductivity or Seebeck coefficient.", "The values without an axis are for grains of all orientations side by side. In so low a symmetry the axes are the conductivity's principal ones, which are found anew at each doping and temperature.", "While one sign of carrier conducts, the coefficient depends on how the relaxation time changes with energy, and not on its length. The second set of values has scattering in proportion to the density of states, which in doped crystals missed measurements by more, nearly always falling short, and sometimes had the wrong sign.", "Doping only moves the Fermi level in the static crystal's bands, which is crude at 10²¹ per cm³. Phonon drag and polarons are left out, and whether the crystal can be so doped or so heated isn't calculated.", "The remaining notes are on the crystal's structure and ground state.", "The gap in r²SCAN is typically 20 to 30% too narrow, by our tests."], "caution": "Some of these results are doubtful; see the notes after them.", "structure": {"cell": {"a": 6.545, "b": 6.63, "c": 6.856, "alpha": 99.53, "beta": 97.07, "gamma": 100.71}, "sites": [["La", "2i", 0.2941, 0.1359, 0.6011], ["La", "2i", 0.3801, 0.701, 0.871], ["Zr", "1a", 0, 0, 0], ["Zr", "2i", 0.1546, 0.5958, 0.3372], ["O", "2i", 0.006, 0.3111, 0.1427], ["O", "2i", 0.0803, 0.8875, 0.2807], ["O", "2i", 0.1611, 0.4363, 0.5769], ["O", "2i", 0.3059, 0.0599, 0.9381], ["O", "2i", 0.3943, 0.8055, 0.5568], ["O", "2i", 0.4108, 0.5848, 0.1891]], "relaxed_in": "r²SCAN", "starting_structure": "a guess, made by putting other elements into another crystal's structure, and relaxing or resizing it with learned potentials"}, "values": {"net_doping_per_cm3": [1e+18, 1e+19, 1e+20, 1e+21], "seebeck_coefficient_microvolt_per_K": {"300 K": [746, 548, 351, 161], "600 K": [814, 616, 417, 221], "900 K": [850, 651, 453, 255]}, "seebeck_coefficient_with_scattering_by_density_of_states_microvolt_per_K": {"300 K": [690, 492, 298, 127], "600 K": [785, 586, 389, 197], "900 K": [826, 628, 430, 234]}, "seebeck_coefficient_by_axis_microvolt_per_K": {"best conducting": {"300 K": [745, 547, 350, 160], "600 K": [815, 617, 419, 223], "900 K": [846, 648, 449, 250]}, "second": {"300 K": [760, 562, 365, 172], "600 K": [812, 614, 416, 216], "900 K": [848, 650, 452, 254]}, "third": {"300 K": [724, 526, 328, 139], "600 K": [811, 613, 415, 223], "900 K": [872, 673, 476, 282]}}, "conductivity_over_relaxation_time_1e18_per_ohm_m_s": {"300 K": [0.0052, 0.052, 0.51, 4.5], "600 K": [0.0036, 0.036, 0.36, 3.3], "900 K": [0.0028, 0.028, 0.28, 2.6]}, "conductivity_over_relaxation_time_by_axis_1e18_per_ohm_m_s": {"best conducting": {"300 K": [0.0096, 0.096, 0.94, 8.2], "600 K": [0.0067, 0.067, 0.66, 6.2], "900 K": [0.0052, 0.052, 0.51, 4.9]}, "second": {"300 K": [0.0039, 0.039, 0.39, 3.6], "600 K": [0.0029, 0.029, 0.28, 2.7], "900 K": [0.0022, 0.022, 0.22, 2.1]}, "third": {"300 K": [0.002, 0.02, 0.2, 1.6], "600 K": [0.0012, 0.012, 0.12, 1.1], "900 K": [0.001, 0.01, 0.1, 0.95]}}, "fermi_level_below_the_valence_band_top_eV": {"300 K": [-0.17, -0.11, -0.05, 0.02], "600 K": [-0.39, -0.27, -0.15, -0.02], "900 K": [-0.63, -0.45, -0.27, -0.09]}, "conductivity_mass_in_electron_masses": {"300 K": [5.4, 5.5, 5.5, 6.3], "600 K": [7.8, 7.9, 7.9, 8.5], "900 K": [10, 10, 10, 11]}, "seebeck_mass_in_electron_masses": {"300 K": [7.1, 7.1, 7.1, 6.8], "600 K": [6.0, 6.0, 6.0, 5.7], "900 K": [5.3, 5.3, 5.2, 5.1]}, "highest_power_factor_over_relaxation_time_1e10_W_per_m_K2_s": {"300 K": 12, "600 K": 16, "900 K": 17}, "doping_at_that_power_factor_per_cm3": {"300 K": 8e+20, "600 K": 1e+21, "900 K": 1e+21}, "seebeck_coefficient_at_that_power_factor_microvolt_per_K": {"300 K": 179, "600 K": 221, "900 K": 255}, "gap_of_these_bands_eV": 4.37}, "ground_state": {"method": "r²SCAN", "program": "dft", "energy_above_hull_meV_per_atom": 41, "magnetic_order": "none"}, "notes_on_the_results": {"notes": ["The holes are so heavy that they may hop rather than move in bands, which the calculation assumes.", "The bands have a gap of 4.37 eV, against a gap of 4.37 eV without spin–orbit coupling. r²SCAN puts empty f bands too low and filled ones too high, so these results would be unreliable if the narrow f bands of La lay near a band edge, which this calculation doesn't tell.", "Within 0.3 eV of their top, the valence bands have maxima at a point near k = (−0.37, 0.25, 0.5) (2 valleys), at the zone-boundary point k = (0.5, −0.5, 0.5) (one valley, 0.07 eV lower), at the zone-boundary point k = (0, 0, 0.5) (one valley, 0.10 eV lower), at the zone-boundary point k = (0.5, 0, −0.5) (one valley, 0.16 eV lower) and further off at other points. Here k is in the reciprocal axes of the conventional cell. Valleys with a barrier of under 15 meV between them count as one.", "The highest power factor is sought among the dopings of 10¹⁷ to 10²¹ per cm³ that give the coefficient the carriers' own sign, and leave the Fermi level within 0.5 eV of the gap. At 600 and 900 K it is still rising at one of those limits.", "The remaining notes are on the crystal's structure and ground state.", "Learned potentials relaxed some other structures of this formula and put them higher, and DFT didn't calculate them, so one may still be lower."], "on_the_method": {"known_error": "In our only tests with gaps over 1 eV in r²SCAN, on three oxides and TiCoSb, whose gaps reach 2.2 eV, it fell short of all 14 measured coefficients, typically by a third."}}, "run_times": {"this_property": ["r²SCAN+SOC single point with band energies, 3 runs (19 atoms, 36 k-points): from 44 s (bands at 76 k-points) to 70 s (bands at 139 k-points) on 16 vCPUs (AMD EPYC), summing to 3.0 min.", "BoltzTraP2, band interpolation and Boltzmann transport (19 atoms, 22 bands, 314 irreducible k-points): 11 s on 4 vCPUs (Intel Xeon).", "BoltzTraP2, band interpolation and search for valleys (19 atoms, 22 bands, 314 irreducible k-points): 4 s on 4 vCPUs (Intel Xeon).", "Together these used 50 vCPU-minutes."]}}